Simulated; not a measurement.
{"formula": "Ca4U2O9", "space_group": "P-3c1", "property": "relaxed structure and formation energy", "method": {"name": "r²SCAN+U (U = 1 eV on uranium)", "program": "dft", "known_error": "On oxides and halides of Ce and uranium in our tests, it missed measured formation enthalpies by 0.04 eV per atom on average."}, "notes": ["A learned potential took the relaxation's first steps, and DFT finished it. No distortion of lower symmetry was looked for, except any that an order of spins or orbitals brings, so the crystal may be unstable against one.", "The values with spin–orbit coupling rest on a further run, with no atom moved and the spins started along c. All the others leave it out.", "The hull is built from a list of measured and predicted phases of these elements, in the same method. Most of those were relaxed by a learned potential and then loosely by DFT, which in a few left the potential's cell as it was.", "The energies of the metals with a U, and of O₂, F₂ and Cl₂, each have a shift that is fitted to measured formation enthalpies.", "A label such as Ca1 counts that element's sites, in the structure's order.", "The formation energy is relative to fcc Ca, uranium's fitted energy and O₂'s fitted energy.", "Our list of phases has no other structure of this formula, so none was compared.", "The moments on uranium are the spins alone, without the orbital moment, which opposes the spin and is usually as large or larger. The real moments on uranium, and their order, may be quite different, or they may vanish.", "Uranium has no stable isotope, so this crystal is radioactive.", "The formation energy isn't corrected for spin–orbit coupling.", "In our tests on UO₂, CeO₂ and CeF₃, the gap in r²SCAN+U was about 1 to 3 eV too narrow (against the measured gaps in Chen and Kaltsoyannis, J. Phys. Chem. C 126, 11426, 2022; Lukens et al., Chemical Science, 2023; and Itoh et al., Journal of Luminescence, 2009).", "With spin–orbit coupling a gap in r²SCAN+U is usually too narrow, so it needn't be nearer the real one than the gap without.", "r²SCAN+U can choose the wrong magnetic order, or give one to a crystal that really has none."], "caution": "Some of these results are doubtful; see the notes after them.", "structure": {"cell": {"a": 5.82, "c": 15.292}, "sites": [["Ca", "4d", "1/3", "2/3", 0.0206], ["Ca", "4d", "1/3", "2/3", 0.3086], ["U", "4c", 0, 0, 0.1428], ["O", "6f", 0.2702, 0, 0.25], ["O", "12g", 0.0387, 0.3459, 0.9138]], "relaxed_in": "r²SCAN+U (U = 1 eV on uranium)", "before_relaxation": {"source": "a calculated one from the Alexandria database", "space_group": "P-3c1", "cell": {"a": 5.855, "c": 15.436}, "sites": [["Ca", "4d", "1/3", "2/3", 0.021], ["Ca", "4d", "1/3", "2/3", 0.3088], ["U", "4c", 0, 0, 0.1439], ["O", "6f", 0.27, 0, 0.25], ["O", "12g", 0.0383, 0.3437, 0.9133]]}}, "values": {"formation_energy_eV_per_atom": -3.453, "energy_above_hull_meV_per_atom": 35, "band_gap_eV": 2.21, "gap_is_direct": true, "least_direct_gap_eV": 2.21, "density_g_per_cm3": 5.78, "volume_Å3_per_atom": 14.95, "magnetic_order": "antiferromagnetic", "kind_of_order_is_decided_in_this_method": true, "net_moment_μB_per_formula_unit": 0.0, "band_gap_with_spin_orbit_eV": 2.03, "dimensions_of_bonding": 3, "is_polar": false, "nearest_neighbours_Å": {"U–O": 2.1, "Ca–O": 2.33}, "neighbours": {"Ca1": "6 O (3 at 2.35 and 3 at 2.43 Å) [CaO₆ octahedron, angles 80 to 103°]", "Ca2": "6 O (3 at 2.33 and 3 at 2.41 Å) [CaO₆ octahedron, angles 78 to 106°]", "U": "6 O (3 at 2.10 and 3 at 2.27 Å) [UO₆ octahedron, angles 74 to 104°]", "O1": "2 U at 2.27 Å and 2 Ca at 2.33 Å", "O2": "1 U at 2.10 Å and 3 Ca (1 at 2.35, 1 at 2.41 and 1 at 2.43 Å)"}, "shortest_distances_of_other_pairs_Å": {"Ca–Ca": 3.24, "U–U": 3.28, "Ca–U": 3.44}, "lowest_mixture_of_other_formulas": [{"formula": "Ca2U2O7", "space_group": "P-1", "share_of_atoms": 0.733, "formation_energy_eV_per_atom": -3.559, "structure_is_by_analogy": true}, {"formula": "CaO", "space_group": "Fm-3m", "share_of_atoms": 0.267, "formation_energy_eV_per_atom": -3.293, "structure_is_from": "the Materials Project"}], "energy_above_that_mixture_meV_per_atom": 35}, "notes_on_the_results": {"notes": ["Through its 6 O, Ca1 shares a face with 1 Ca, edges with 3 Ca, and corners with 3 Ca (Ca–O–Ca 127°) and 6 U. Through its 6 O, Ca2 shares a face with 1 Ca, edges with 3 U, and corners with 6 Ca (Ca–O–Ca 110 to 127°) and 3 U. Through its 6 O, U shares a face with 1 U, edges with 3 Ca, and corners with 9 Ca.", "Occupations of the f shells' natural orbitals, out of 1 for each spin, with U = 1 eV on uranium: U, majority 0.99, 0.21 × 2, 0.20, 0.10, 0.07 × 2 and minority 0.16 × 2, 0.15, 0.10, 0.07 × 2, 0.01. These 5f orbitals are found without spin–orbit coupling, which would mix them, so the real states are combinations of them.", "The electrons with a U may settle in several states, and this is the lowest that a search found in this cell.", "The band gap is direct, at K."]}, "run_times": {"relaxation_and_ground_state": ["The learned potential PET-OMat, first guess at the structure, which DFT may not use (30 atoms): 10 s on 4 vCPUs (Intel Xeon).", "r²SCAN+U single point, 8 runs (30 atoms, 36 k-points): from 44 s (light settings) to 2.6 min (spin-polarised, light settings) on 4 vCPUs (Intel Xeon), summing to 14 min.", "r²SCAN+U single point, 9 runs (spin-polarised): from 26 s (30 atoms, 36 k-points, light settings) to 3.1 min (30 atoms, 144 k-points) on 16 vCPUs (Intel Xeon), summing to 9.6 min.", "r²SCAN+U search for the lowest filling of the orbitals, 2 runs (30 atoms, 9 k-points, spin-polarised, light settings): 40 to 78 s each on 4 vCPUs (Intel Xeon).", "r²SCAN+U relaxation (30 atoms, 36 k-points, spin-polarised, 7 steps): 70 s on 16 vCPUs (Intel Xeon).", "r²SCAN+U single point with band energies, 3 runs (30 atoms, spin-polarised): from 64 s (36 k-points, bands at 8 k-points) to 4.0 min (144 k-points, bands at 34 k-points) on 16 vCPUs (Intel Xeon), summing to 7.0 min.", "r²SCAN+U+SOC single point with band energies, 2 runs (30 atoms, 36 k-points): 5.2 min (bands at 8 k-points) and 32 min (with a search for the band edges over many further k-points) on 16 vCPUs (Intel Xeon).", "Together these used 16 vCPU-hours."]}}